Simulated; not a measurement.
{"formula": "Y6Pt5Au", "space_group": "Cmmm", "property": "orbital make-up of the electronic states", "method": {"name": "r²SCAN, with Löwdin's projections of the states", "program": "our DFT code", "known_error": "In our tests on 61 crystals, our DFT code and VASP agreed within 0.05 eV on a centre and 1 point on a share nine times in ten, but another choice of orbitals often changes a share by 10 to 60% of itself, and typically moves a centre by 0.1 eV, or by 0.3 for an early metal's d and 0.7 for a metal's p."}, "notes": ["Our DFT code projects the states on free atoms' orbitals, made orthogonal by Löwdin's method, and our own script averages over energy, so counts and shares are approximate.", "A shell's centre is the mean energy of the middle 80% of its filled states, over all its element's atoms, and its marks are the means around their 10% and 90% points. Its count includes its share of the bonds, so a formally empty shell has one too.", "Energies are from the Fermi level, and states are counted down to −12 eV, or −17 for Y 4d. A shell may have gaps between its marks, so its centre is a mean and needn't be a level. Weight in a distant band can pull a mark far out, and the centre too.", "Densities of states are of both spins, and are converged to about 5%, except beside narrow peaks and in dips. Those at the Fermi level are averaged over about 0.1 eV, so beside a steep edge they take in its tail.", "The rest of the states lies in shells that aren't named, such as most elements' outer s, or in no orbital, as between the atoms. Most metals' empty p shells aren't projected on, so their neighbours' counts and shares take in part of that weight.", "The d shell of Y is wide enough to take in part of the neighbours' states, so its weight in the filled states and at the Fermi level can be too high.", "These states are calculated without spin–orbit coupling, which would split Au 5d and Pt 5d."], "values": {"filled_shells": {"Y 4d": {"electrons_per_atom": 2.1, "centre_eV": -3.01, "lower_mark_eV": -5.3, "upper_mark_eV": -0.4}, "Pt 5d": {"electrons_per_atom": 9.0, "centre_eV": -3.48, "lower_mark_eV": -4.4, "upper_mark_eV": -2.3}, "Au 5d": {"electrons_per_atom": 9.6, "centre_eV": -5.28, "lower_mark_eV": -5.6, "upper_mark_eV": -4.0}}, "states_at_the_fermi_level_per_eV_per_atom": 0.54, "mean_states_per_eV_per_atom_in_ranges_from_the_fermi_level": {"−1.5 to 0 eV": 0.39, "−0.3 to 0 eV": 0.52, "0 to 0.3 eV": 0.58, "0 to 1.5 eV": 0.78}, "shares_at_the_fermi_level_percent": {"Y 4d": 52, "Pt 5d": 17, "Au 5d": 1, "the rest": 30}, "states_at_the_fermi_level_per_eV_per_atom_of_its_element": {"Y 4d": 0.56, "Pt 5d": 0.22, "Au 5d": 0.095}}, "structure": {"cell": {"a": 4.944, "b": 14.831, "c": 7.004}, "sites": [["Y", "4k", 0, 0, 0.2447], ["Y", "8n", 0, 0.3311, 0.2475], ["Pt", "2b", 0.5, 0, 0], ["Pt", "4i", 0, 0.1662, 0], ["Pt", "4j", 0, 0.165, 0.5], ["Au", "2c", 0.5, 0, 0.5]], "relaxed_in": "r²SCAN", "starting_structure": "a calculated one from the Alexandria database"}, "ground_state": {"method": "r²SCAN", "program": "our DFT code", "energy_above_hull_meV_per_atom": 74, "magnetic_order": "none"}, "notes_on_the_results": {"notes": ["Within 1.5 eV of the Fermi level the density of states, per eV and atom and averaged over about 0.1 eV, is highest (1.26) at +1.45 eV. Within 1.5 eV of the Fermi level it is lowest (0.24) at −1.45 eV."]}, "run_times": {"this_property": ["Our DFT code, r²SCAN single point with density of states (12 atoms, 320 k-points, 1,960-point k-mesh for the density of states): 80 s on 16 vCPUs (Intel Xeon)."]}}